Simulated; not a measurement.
{"series": "A surface atom hands back one end group and leaves with two (the surface: Ge(111), with one H on each top Ge atom; the site: 1; the atom's end groups: HCl₂; the atom's bonds to the solid: 1; the added atom: Ge)", "what_changes": "the group that moves", "about": "These values are gathered from the members' own records, and the series may have further members that aren't given here. A pair of members is compared in the methods that have both. The methods disagree on it if two put it in opposite orders, each by more than any stated margin, and it's otherwise too close to tell if one is within that margin. Signs are counted likewise. A percentage is null where the mean size is within the margin. Agreement between methods doesn't show that they're right.", "quantities": [{"quantity": "the barrier from the lowest earlier minimum on the surface to the saddle, in eV", "methods_and_checks": ["Plane-wave PAW DFT on slabs in VASP 6.6.1, with no zero-point terms. A learned potential proposed the structures, r²SCAN+rVV10 converged them, and any other method is a single point on those. Against seven measured activation energies of eliminations from silanes, halodisilanes and germanes in the gas, r²SCAN+rVV10 with zero-point terms was off by 0.18 eV on average (8%), and missed our mark on the changes between like reactions (0.28 eV off, or about 100% of their mean size). On those molecules ωB97M-V (7%) and CCSD(T) (5%) met our marks. Taking SiF₂, SiCl₂, GeCl₂ or GeBr₂ out of a whole dimer on a perfect (100) terrace needed about twice the energy that their measured desorption temperatures imply (2.1 eV or 93% more, for an assumed prefactor of 10¹⁴ per second), which missed our mark, so a real face probably loses them by another route. These checks, and any counts of repeated searches, are from calculations in our DFT code, another code. The quickest 26 of 28 steps that were searched afresh in both codes had the same sort of outcome, though in one a search found only a part of the path. Their r²SCAN+rVV10 barriers and other energies differed by a mean 0.018 eV (under 2%), and by at most 0.05 eV but for two reaction energies (0.13 and 0.28 eV), whose searches probably found different products. The other 2 weren't compared. RPBE has no dispersion term, so can put a state that dispersion binds, as it does a large adsorbed molecule, far too high. The methods' agreement is therefore also counted without it. A value “on a cluster” is a hybrid's on the slab, corrected to the named method on a cluster that is cut from it, and so isn't independent of that hybrid's."], "members": [{"member": "Cl", "note": "Its own record lists a doubt. Its saddle is very loose, or another motion's.", "r²SCAN+rVV10": 1.42, "HSE06-D3(BJ)": 1.44, "rev-vdW-DF2": 1.13, "RPBE": 1.26, "ωB97M-V on a cluster": 1.42}, {"member": "H", "r²SCAN+rVV10": 1.63, "CCSD(T) on a cluster": 1.83, "HSE06-D3(BJ)": 1.73, "rev-vdW-DF2": 1.44, "RPBE": 1.44, "ωB97M-V on a cluster": 1.79}], "agreement": {"margin": 0.03, "all methods but RPBE and ωB97M-V on a cluster and CCSD(T) on a cluster": {"on_each_member's_sign": {"agree": 2, "disagree": 0}, "on_each_pair's_order": {"agree": 1, "disagree": 0}}, "all methods": {"on_each_member's_sign": {"agree": 2, "disagree": 0}, "on_each_pair's_order": {"agree": 1, "disagree": 0}}, "HSE06-D3(BJ) against r²SCAN+rVV10": {"on_each_member's_sign": {"agree": 2, "disagree": 0}, "on_each_pair's_order": {"agree": 1, "disagree": 0}, "mean_difference": 0.06, "mean_absolute_difference_as_percent_of_the_mean_size": 3.9, "mean_absolute_difference_in_changes_between_members_as_percent_of_their_mean_size": 38.1}, "rev-vdW-DF2 against r²SCAN+rVV10": {"on_each_member's_sign": {"agree": 2, "disagree": 0}, "on_each_pair's_order": {"agree": 1, "disagree": 0}, "mean_difference": -0.24, "mean_absolute_difference_as_percent_of_the_mean_size": 15.7, "mean_absolute_difference_in_changes_between_members_as_percent_of_their_mean_size": 47.6}, "RPBE against r²SCAN+rVV10": {"on_each_member's_sign": {"agree": 2, "disagree": 0}, "on_each_pair's_order": {"agree": 1, "disagree": 0}, "mean_difference": -0.175, "mean_absolute_difference_as_percent_of_the_mean_size": 11.5, "mean_absolute_difference_in_changes_between_members_as_percent_of_their_mean_size": 14.3}, "ωB97M-V on a cluster against r²SCAN+rVV10": {"on_each_member's_sign": {"agree": 2, "disagree": 0}, "on_each_pair's_order": {"agree": 1, "disagree": 0}, "mean_difference": 0.08, "mean_absolute_difference_as_percent_of_the_mean_size": 5.2, "mean_absolute_difference_in_changes_between_members_as_percent_of_their_mean_size": 76.2}}}, {"quantity": "the largest rise on the whole way from the reactants to the products, any desorption included, in eV", "methods_and_checks": ["Plane-wave PAW DFT on slabs in VASP 6.6.1, with no zero-point terms. A learned potential proposed the structures, r²SCAN+rVV10 converged them, and any other method is a single point on those. Against seven measured activation energies of eliminations from silanes, halodisilanes and germanes in the gas, r²SCAN+rVV10 with zero-point terms was off by 0.18 eV on average (8%), and missed our mark on the changes between like reactions (0.28 eV off, or about 100% of their mean size). On those molecules ωB97M-V (7%) and CCSD(T) (5%) met our marks. Taking SiF₂, SiCl₂, GeCl₂ or GeBr₂ out of a whole dimer on a perfect (100) terrace needed about twice the energy that their measured desorption temperatures imply (2.1 eV or 93% more, for an assumed prefactor of 10¹⁴ per second), which missed our mark, so a real face probably loses them by another route. These checks, and any counts of repeated searches, are from calculations in our DFT code, another code. The quickest 26 of 28 steps that were searched afresh in both codes had the same sort of outcome, though in one a search found only a part of the path. Their r²SCAN+rVV10 barriers and other energies differed by a mean 0.018 eV (under 2%), and by at most 0.05 eV but for two reaction energies (0.13 and 0.28 eV), whose searches probably found different products. The other 2 weren't compared. RPBE has no dispersion term, so can put a state that dispersion binds, as it does a large adsorbed molecule, far too high. The methods' agreement is therefore also counted without it. A value “on a cluster” is a hybrid's on the slab, corrected to the named method on a cluster that is cut from it, and so isn't independent of that hybrid's."], "members": [{"member": "Cl", "note": "Its own record lists a doubt.", "r²SCAN+rVV10": 1.78, "HSE06-D3(BJ)": 1.88, "rev-vdW-DF2": 1.5, "RPBE": 1.26, "ωB97M-V on a cluster": 1.65}, {"member": "H", "r²SCAN+rVV10": 1.63, "CCSD(T) on a cluster": 1.83, "HSE06-D3(BJ)": 1.73, "rev-vdW-DF2": 1.44, "RPBE": 1.44, "ωB97M-V on a cluster": 1.79}], "agreement": {"margin": 0.03, "all methods but RPBE and ωB97M-V on a cluster and CCSD(T) on a cluster": {"on_each_member's_sign": {"agree": 2, "disagree": 0}, "on_each_pair's_order": {"agree": 1, "disagree": 0}}, "all methods": {"on_each_member's_sign": {"agree": 2, "disagree": 0}, "on_each_pair's_order": {"agree": 0, "disagree": 1}}, "HSE06-D3(BJ) against r²SCAN+rVV10": {"on_each_member's_sign": {"agree": 2, "disagree": 0}, "on_each_pair's_order": {"agree": 1, "disagree": 0}, "mean_difference": 0.1, "mean_absolute_difference_as_percent_of_the_mean_size": 5.9, "mean_absolute_difference_in_changes_between_members_as_percent_of_their_mean_size": 0.0}, "rev-vdW-DF2 against r²SCAN+rVV10": {"on_each_member's_sign": {"agree": 2, "disagree": 0}, "on_each_pair's_order": {"agree": 1, "disagree": 0}, "mean_difference": -0.235, "mean_absolute_difference_as_percent_of_the_mean_size": 13.8, "mean_absolute_difference_in_changes_between_members_as_percent_of_their_mean_size": 60.0}, "RPBE against r²SCAN+rVV10": {"on_each_member's_sign": {"agree": 2, "disagree": 0}, "on_each_pair's_order": {"agree": 0, "disagree": 1}, "mean_difference": -0.355, "mean_absolute_difference_as_percent_of_the_mean_size": 20.8, "mean_absolute_difference_in_changes_between_members_as_percent_of_their_mean_size": 220.0}, "ωB97M-V on a cluster against r²SCAN+rVV10": {"on_each_member's_sign": {"agree": 2, "disagree": 0}, "on_each_pair's_order": {"agree": 0, "disagree": 1}, "mean_difference": 0.015, "mean_absolute_difference_as_percent_of_the_mean_size": 8.5, "mean_absolute_difference_in_changes_between_members_as_percent_of_their_mean_size": 193.3}}}, {"quantity": "the reaction energy, in eV", "methods_and_checks": ["Plane-wave PAW DFT on slabs in VASP 6.6.1, with no zero-point terms. A learned potential proposed the structures, r²SCAN+rVV10 converged them, and any other method is a single point on those. Against seven measured activation energies of eliminations from silanes, halodisilanes and germanes in the gas, r²SCAN+rVV10 with zero-point terms was off by 0.18 eV on average (8%), and missed our mark on the changes between like reactions (0.28 eV off, or about 100% of their mean size). On those molecules ωB97M-V (7%) and CCSD(T) (5%) met our marks. Taking SiF₂, SiCl₂, GeCl₂ or GeBr₂ out of a whole dimer on a perfect (100) terrace needed about twice the energy that their measured desorption temperatures imply (2.1 eV or 93% more, for an assumed prefactor of 10¹⁴ per second), which missed our mark, so a real face probably loses them by another route. These checks, and any counts of repeated searches, are from calculations in our DFT code, another code. The quickest 26 of 28 steps that were searched afresh in both codes had the same sort of outcome, though in one a search found only a part of the path. Their r²SCAN+rVV10 barriers and other energies differed by a mean 0.018 eV (under 2%), and by at most 0.05 eV but for two reaction energies (0.13 and 0.28 eV), whose searches probably found different products. The other 2 weren't compared. RPBE has no dispersion term, so can put a state that dispersion binds, as it does a large adsorbed molecule, far too high. The methods' agreement is therefore also counted without it. A value “on a cluster” is a hybrid's on the slab, corrected to the named method on a cluster that is cut from it, and so isn't independent of that hybrid's."], "members": [{"member": "Cl", "note": "Its own record lists a doubt.", "r²SCAN+rVV10": 1.78, "HSE06-D3(BJ)": 1.88, "rev-vdW-DF2": 1.5, "RPBE": 0.96, "ωB97M-V on a cluster": 1.65}, {"member": "H", "r²SCAN+rVV10": 1.15, "CCSD(T) on a cluster": 1.22, "HSE06-D3(BJ)": 1.33, "rev-vdW-DF2": 0.9, "RPBE": 0.25, "ωB97M-V on a cluster": 1.11}], "agreement": {"margin": 0.03, "all methods but RPBE and ωB97M-V on a cluster and CCSD(T) on a cluster": {"on_each_member's_sign": {"agree": 2, "disagree": 0}, "on_each_pair's_order": {"agree": 1, "disagree": 0}}, "all methods": {"on_each_member's_sign": {"agree": 2, "disagree": 0}, "on_each_pair's_order": {"agree": 1, "disagree": 0}}, "HSE06-D3(BJ) against r²SCAN+rVV10": {"on_each_member's_sign": {"agree": 2, "disagree": 0}, "on_each_pair's_order": {"agree": 1, "disagree": 0}, "mean_difference": 0.14, "mean_absolute_difference_as_percent_of_the_mean_size": 9.6, "mean_absolute_difference_in_changes_between_members_as_percent_of_their_mean_size": 12.7}, "rev-vdW-DF2 against r²SCAN+rVV10": {"on_each_member's_sign": {"agree": 2, "disagree": 0}, "on_each_pair's_order": {"agree": 1, "disagree": 0}, "mean_difference": -0.265, "mean_absolute_difference_as_percent_of_the_mean_size": 18.1, "mean_absolute_difference_in_changes_between_members_as_percent_of_their_mean_size": 4.8}, "RPBE against r²SCAN+rVV10": {"on_each_member's_sign": {"agree": 2, "disagree": 0}, "on_each_pair's_order": {"agree": 1, "disagree": 0}, "mean_difference": -0.86, "mean_absolute_difference_as_percent_of_the_mean_size": 58.7, "mean_absolute_difference_in_changes_between_members_as_percent_of_their_mean_size": 12.7}, "ωB97M-V on a cluster against r²SCAN+rVV10": {"on_each_member's_sign": {"agree": 2, "disagree": 0}, "on_each_pair's_order": {"agree": 1, "disagree": 0}, "mean_difference": -0.085, "mean_absolute_difference_as_percent_of_the_mean_size": 5.8, "mean_absolute_difference_in_changes_between_members_as_percent_of_their_mean_size": 14.3}}}]}